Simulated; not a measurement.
{"formula": "TaSb3O8", "space_group": "Pc", "property": "Mössbauer parameters", "of": {"nucleus": "121Sb"}, "method": {"name": "r²SCAN", "program": "dft", "known_error": "In our tests its isomer shifts missed 16 measured ones by 0.5 mm/s on average, and its quadrupole couplings missed 83 measured ones of various elements, three of them Sb's, by 10% in the median."}, "notes": ["The parameters are for atoms at rest. Velocities are for the γ ray of 37.13 keV. The coupling is eQVzz, for the ground level's tabulated quadrupole moment Q of −543 mb (Stone, IAEA, INDC(NDS)-0833, 2021). A site's number counts its element's sites in the structure's order.", "The isomer shift is against InSb, from the density at the nucleus by a straight line that is fitted to the measured shifts of 16 sites. In our tests that line put InSb itself at +0.47 mm/s, and not at zero. How well it ranks similar crystals hasn't been tested.", "Spin–orbit coupling is left out, which can move the gradients at and beside Ta and Sb. In our tests it moved some heavy elements' by next to nothing, and Bi's in Bi₂Se₃ by over half.", "The remaining notes are on the crystal's structure and ground state.", "The gap in r²SCAN is typically 20 to 30% too narrow, by our tests."], "values": {"sites": {"Sb1": {"isomer_shift_mm_per_s": -5.84, "quadrupole_coupling_mm_per_s": 14.32, "Vzz_1e21_V_per_m2": -32.7, "asymmetry": 0.2, "Vzz_axis": "at 43° to its shortest bond (to O)"}, "Sb2": {"isomer_shift_mm_per_s": 8.56, "quadrupole_coupling_mm_per_s": -5.57, "Vzz_1e21_V_per_m2": 12.7, "asymmetry": 0.16, "Vzz_axis": "along c (towards a neighbouring O)"}, "Sb3": {"isomer_shift_mm_per_s": -5.7, "quadrupole_coupling_mm_per_s": 14.76, "Vzz_1e21_V_per_m2": -33.7, "asymmetry": 0.3, "Vzz_axis": "at 46° to its shortest bond (to O)"}}, "mean_isomer_shift_mm_per_s": -0.99}, "structure": {"cell": {"a": 4.896, "b": 5.506, "c": 12.825, "beta": 112.31}, "sites": [["Ta", "2a", 0, 0.1194, 0], ["Sb", "2a", 0.2938, 0.2239, 0.7512], ["Sb", "2a", 0.5074, 0.381, 0.5032], ["Sb", "2a", 0.7044, 0.2715, 0.2521], ["O", "2a", 0.1712, 0.3921, 0.9554], ["O", "2a", 0.2373, 0.1096, 0.4521], ["O", "2a", 0.3241, 0.0977, 0.1602], ["O", "2a", 0.4965, 0.4011, 0.6617], ["O", "2a", 0.5094, 0.4302, 0.3482], ["O", "2a", 0.6852, 0.0706, 0.8498], ["O", "2a", 0.7634, 0.3321, 0.0568], ["O", "2a", 0.8492, 0.1673, 0.5596]], "relaxed_in": "r²SCAN", "starting_structure": "a calculated one from the Materials Project"}, "ground_state": {"method": "r²SCAN", "program": "dft", "energy_above_hull_meV_per_atom": 0, "magnetic_order": "none"}, "notes_on_the_results": {"notes": ["By Löwdin's projections, Sb1's valence shell holds 1.75 s and 1.77 p electrons, of which the p orbital along the axis of Vzz holds 0.77 electrons, and the two across it 0.50 each on average; Sb2's valence shell holds 0.97 s and 1.74 p electrons, of which the p orbital along the axis of Vzz holds 0.58 electrons, and the two across it 0.58 each on average; Sb3's valence shell holds 1.75 s and 1.78 p electrons, of which the p orbital along the axis of Vzz holds 0.78 electrons, and the two across it 0.50 each on average. These counts move charge from anions to cations, so they compare only between sites with like neighbours, and to about 0.03 electron. In our tests such counts followed large changes of a gradient, but not always those of about 10%. In a few test crystals an s electron was worth about −19 mm/s of shift, and a p electron +1.", "The remaining notes are on the crystal's structure and ground state.", "An estimate puts this formula's other structure higher. It rests on a stored DFT result in the DFT code's r²SCAN+D4, shifted by a fit to the scale of the DFT code's r²SCAN. Only the shift depends on a structure that a learned potential relaxed."]}, "run_times": {"this_property": ["r²SCAN single point with electric field gradients (24 atoms, 120 k-points): 18 s on 16 vCPUs (AMD EPYC).", "r²SCAN single point (24 atoms, 120 k-points): 30 s on 16 vCPUs (AMD EPYC).", "Together these used 13 vCPU-minutes."]}}